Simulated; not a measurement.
{"property": "core-level binding energies and their shifts (XPS)", "surface": "α-cristobalite SiO₂(101) with 4.9 single silanols per nm²", "species": "What this step leaves on the surface.", "step": "Co-reactant's ligand exchange, on α-cristobalite SiO₂(101) with 4.9 single silanols per nm²: first InMe₃ binds at O–H and loses Me as CH₄; and in this step H₂O replaces the grafted group's Me with OH, releasing CH₄", "equation": "O–InMe₂* + H₂O → O–InMe(OH)* + CH₄", "notation": "A star marks what is bound to the surface. The atoms before a grafted atom count the surface's hydrogens that its ligands have taken, and it may be bonded to more. Me is methyl.", "molecules": ["InMe₃, trimethylindium (TMIn)", "H₂O, water", "CH₄, methane"], "structure_from": "r²SCAN+rVV10 in our DFT code relaxed it, after a search with a learned potential. In that functional the step's energy is -0.97 eV, where a negative one is downhill. That doesn't show that the step occurs, and the product may have lower forms.", "series": ["Core levels after a step on several surfaces: first InMe₃ binds at X–H and loses Me as CH₄; and in this step H₂O replaces the grafted group's Me with OH, releasing CH₄, changing the surface", "Core levels after a step on α-cristobalite SiO₂(101) with 4.9 single silanols per nm²: first MMe₃ binds at O–H and loses Me as CH₄; and in this step H₂O replaces the grafted group's Me with OH, releasing CH₄, changing the central atom M", "Core levels after a step on α-cristobalite SiO₂(101) with 4.9 single silanols per nm²: first InL₃ binds at O–H and loses L as HL; and in this step H₂O replaces the grafted group's L with OH, releasing HL, changing the ligand L", "Core levels after a step on α-cristobalite SiO₂(101) with 4.9 single silanols per nm²: first a precursor of In binds at O–H and loses Me as CH₄; and in this step H₂O replaces the grafted group's Me with OH, releasing CH₄, changing the rest of the precursor", "Core levels after a step on α-cristobalite SiO₂(101) with 4.9 single silanols per nm²: first InMe₃ binds at O–H and loses Me as CH₄; and in this step HY replaces the grafted group's Me with Y, releasing CH₄, changing the molecule HY", "Core levels after a step on α-cristobalite SiO₂(101) with 4.9 single silanols per nm²: H₂O replaces one Me of grafted InMe₃ after another, changing the number of ligands already replaced"], "slab": "The slab was cut from the bulk crystal, with two sheets of tetrahedra. Its lowest layers are held at the bulk's places, and their cut bonds are capped with H. Its top was annealed with the learned potential PET-MAD-S 1.6, and r²SCAN+rVV10 then chose among several forms. Here its cell has 65 O, 32 Si, 19 H, In and C in all, on 1.63 nm², which makes 0.61 of the added species per nm².", "definition": "A binding energy is the energy that takes one electron out of that atom's core shell, with the other electrons relaxed and the nuclei held, as in the main line of an X-ray photoelectron spectrum (XPS). It counts from the clean face's vacuum level, with the substrate's own lines held where they are on the clean face, as spectra are aligned in practice. A measured spectrum counts from the sample's Fermi level, and so lies several eV lower, so it's the distances between the lines here, the substrate's included, that compare with one. A shift is this line less the other, so that a positive one is a higher binding energy. Its initial-state part is the change in the depth of the shell's Kohn–Sham level without a hole, and its final-state part is the rest, which is negative where the hole is better screened. Satellites, multiplets and vibrations are left out.", "method": "Plane-wave PAW DFT in VASP 6.6.1, in r²SCAN, HSE06 and PBEsol, all on that one structure, with a cutoff of 450 eV, real-space projectors, Gaussian smearing of 0.05 eV, the Γ point, and the Coulomb kernel cut off across the vacuum. The PAW files are O, Si_GW, H, In_d and C. Each energy is the difference of two self-consistent total energies, with and without the hole (ΔSCF). The hole is spherical and has no spin, and the rest of the core is frozen. The runs have no spin. The electron leaves the slab. Our own classical correction turns the thin slab, with a hole in every cell, into a thick solid with one hole. It treats the hole as a charge in a layered dielectric (after Komsa and Pasquarello, Phys. Rev. Lett. 110, 095505, 2013), whose permittivity is the slab's own answer to a field in r²SCAN. With a hole the bands' fillings are held, with few or no empty bands, so VASP's warnings of too few bands and of their order are expected. The energy is minimised until a step gains under 3 meV, or for at most 16 steps (twice, if those still gain over 30), in PBEsol from the ground state's orbitals, and then in each other functional from the last one's. That aims at the state which grows out of the ground state, though where the hole pulls an empty level down, electrons can drift into it. Charges are Bader's, from critic2, and count the hole's own. They're only a rough guide to a shift, since a hole makes its atom's basin swell, and the border between two atoms of one element moves easily. So a species' gain of Bader electrons overstates what the hole draws from the slab, most of all where its atom is bonded to the surface. A bond here is a distance within about 0.4 Å of the sum of two covalent radii.", "scale": "The calculation gives only differences, so each functional is made to match one measured line of each element, which no shift depends on: In 3d5/2 at 443.9 eV from the Fermi level in indium (as given by the X-Ray Data Booklet), with HSE06 made to match r²SCAN on InMe3 gas instead; O 1s at 539.9 eV in H2O gas (as given by Ozaki et al., 2016); C 1s at 290.84 eV in CH4 gas (as given by Wang and Chong, 2025); Si 2p3/2 at 107.1 eV in SiH4 gas (our estimate from the 107.3 eV that Ozaki et al., 2016 give for Si 2p, which we take for the doublet's centre). ", "known_errors": "Our lab check was on OH, water and small molecules on oxides, half of them on TiO₂. r²SCAN missed 14 measured shifts between two lines of one element in one sample by 0.30 eV on average, or 11% of their mean size (HSE06 by 0.31 eV and PBEsol by 0.29 eV), and by 1.1 at most, and had the right sign in 14 of the 14 of 0.2 eV or more. It missed 4 distances between lines of unlike elements by 0.34 eV on average, or 0.16% (HSE06 by 0.26 eV and PBEsol by 0.53 eV), and by 0.5 at most. That met our own marks. It had no case like this one, with such a species on this sort of substrate, so these values' errors may be larger. The scale of In is set in a metallic crystal, and carries over to other materials less well. On such scales r²SCAN's binding energies of gases were off from measurements by -0.1 to +0.1 eV for Sn, -1.2 to -0.3 eV for Ti, -1.1 to -0.3 eV for Cr, +0.3 to +0.4 eV for Fe and +0.2 to +0.9 eV for Co (at most 0.3%), and no other element was tested. A distance between such a line and another element's has that error too, and shifts between like compounds should be surer. On the molecules by which we chose the PAW files, r²SCAN's shifts differed on average from those of all-electron PySCF, whose whole core relaxes, by 0.04 eV for In (2%; 3 molecules; 0.08 eV in the final-state part alone), 0.03 eV for O (2%; 8 molecules; 0.05 eV in the final-state part alone), 0.05 eV for C (1%; 10 molecules; 0.03 eV in the final-state part alone) and 0.18 eV for Si (7%; 6 molecules; 0.11 eV in the final-state part alone). In tests on a few insulators and semiconductors, a line moved by 0.03 eV on average and 0.16 at most with the holes twice as far apart, at the same coverage (21 holes, in PBEsol); by 0.03 eV on average and 0.10 at most with a thicker slab (9 holes, in PBEsol); by 0.01 eV on average and 0.08 at most with a finer k-mesh (15 holes, in PBEsol); by 0.03 eV on average and 0.13 at most with a cutoff of 600 eV and exact projectors (9 holes, in r²SCAN). Between our thin slabs of one compound, the distance of the substrate's own lines from each other varies by up to about 0.4 eV (0.7 in SrTiO₃). No shift of a surface species from a free molecule was checked against measurements, and such a one also has the error of the face's vacuum level. The lines are for this coverage, and include the field of the species in the other cells. In three PBEsol tests outside metals, a quarter of the coverage moved a line by 0.14 to 0.37 eV, or 14 to 27% of the species' change to the vacuum level. A line also depends on its structure: bonds 0.02 Å shorter moved one molecule's Hf 4f by 0.22 eV.", "substrate": {"about": "Its own lines are of a hole on one atom near the clean slab's middle, which is only 4 Å under its outermost atoms, moved by their initial-state shifts to the mean of that element's atoms there.", "binding_energy_eV": {"Si 2p3/2": {"r²SCAN": 108.64, "HSE06": 108.69, "PBEsol": 108.4}, "O 1s": {"r²SCAN": 537.97, "HSE06": 537.95, "PBEsol": 537.94}}, "electronic_permittivity_in_the_slab's_middle_in_r²SCAN": 2.2, "change_of_the_vacuum_level_from_the_clean_face's_in_r²SCAN_eV": -0.55}, "lines": [{"line": "In 3d5/2", "atom": "In1", "which_is": "In in CH4InO, bonded to O and C, and to 2 O of the surface", "atoms_like_it_with_itself": 1, "bond_lengths_ang": {"O": [2.02], "C": [2.13], "surface O": [2.01, 2.34]}, "height_over_the_clean_face's_outermost_heavy_atom_ang": 1.1, "binding_energy_eV": {"r²SCAN": 451.09, "HSE06": 451.14, "PBEsol": 451.03}, "shifts": [{"from": "free InMe3's In bonded to 3 C", "eV": {"r²SCAN": 0.59, "HSE06": 0.65, "PBEsol": 0.52}, "initial-state_part_in_r²SCAN_eV": 1.01, "final-state_part_in_r²SCAN_eV": -0.42}], "in_r²SCAN": {"bader_charge_without_and_with_the_hole_e": [1.65, 2.1], "species'_gain_of_bader_electrons_with_the_hole": 0.22, "correction_for_the_hole's_images_already_included_eV": 2.18}}, {"line": "O 1s", "atom": "O2", "which_is": "O in CH4InO, bonded to H and In", "atoms_like_it_with_itself": 1, "bond_lengths_ang": {"H": [0.96], "In": [2.02]}, "hydrogen_bonds": ["accepted from O, 1.59 Å from the H"], "height_over_the_clean_face's_outermost_heavy_atom_ang": 1.4, "binding_energy_eV": {"r²SCAN": 537.38, "HSE06": 537.34, "PBEsol": 537.43}, "shifts": [{"from": "the substrate's own line", "eV": {"r²SCAN": -0.6, "HSE06": -0.61, "PBEsol": -0.51}, "initial-state_part_in_r²SCAN_eV": -0.57, "final-state_part_in_r²SCAN_eV": -0.03}, {"from": "free H2O's O bonded to 2 H", "eV": {"r²SCAN": -2.52, "HSE06": -2.56, "PBEsol": -2.47}, "initial-state_part_in_r²SCAN_eV": 0.02, "final-state_part_in_r²SCAN_eV": -2.54}], "in_r²SCAN": {"bader_charge_without_and_with_the_hole_e": [-1.25, null], "species'_gain_of_bader_electrons_with_the_hole": 0.15, "correction_for_the_hole's_images_already_included_eV": 2.21}}, {"line": "C 1s", "atom": "C3", "which_is": "C in CH4InO, bonded to 3 H and In", "atoms_like_it_with_itself": 1, "bond_lengths_ang": {"H": [1.09, 1.09, 1.09], "In": [2.13]}, "height_over_the_clean_face's_outermost_heavy_atom_ang": 2.5, "binding_energy_eV": {"r²SCAN": 290.17, "HSE06": 290.23, "PBEsol": 290.26}, "shifts": [{"from": "free InMe3's C bonded to 3 H and In", "eV": {"r²SCAN": 0.82, "HSE06": 0.84, "PBEsol": 0.79}, "initial-state_part_in_r²SCAN_eV": 1.37, "final-state_part_in_r²SCAN_eV": -0.55}], "in_r²SCAN": {"bader_charge_without_and_with_the_hole_e": [-0.33, -1.18], "species'_gain_of_bader_electrons_with_the_hole": 0.15, "correction_for_the_hole's_images_already_included_eV": 2.29}}, {"line": "O 1s", "atom": "O4", "which_is": "surface O bonded to H and Si, and to In of the species", "atoms_like_it_with_itself": 1, "bond_lengths_ang": {"H": [0.97], "Si": [1.67], "species In": [2.34]}, "height_over_the_clean_face's_outermost_heavy_atom_ang": 0.0, "binding_energy_eV": {"r²SCAN": 539.49, "HSE06": 539.5, "PBEsol": 539.37}, "shifts": [{"from": "the substrate's own line", "eV": {"r²SCAN": 1.51, "HSE06": 1.55, "PBEsol": 1.43}, "initial-state_part_in_r²SCAN_eV": 1.34, "final-state_part_in_r²SCAN_eV": 0.17}], "in_r²SCAN": {"bader_charge_without_and_with_the_hole_e": [-1.46, -0.91], "correction_for_the_hole's_images_already_included_eV": 2.05}}, {"line": "O 1s", "atom": "O5", "which_is": "surface O bonded to Si, and to In of the species", "atoms_like_it_with_itself": 1, "bond_lengths_ang": {"Si": [1.58], "species In": [2.01]}, "height_over_the_clean_face's_outermost_heavy_atom_ang": -0.3, "binding_energy_eV": {"r²SCAN": 536.32, "HSE06": 536.29, "PBEsol": 536.38}, "shifts": [{"from": "the substrate's own line", "eV": {"r²SCAN": -1.65, "HSE06": -1.67, "PBEsol": -1.56}, "initial-state_part_in_r²SCAN_eV": -1.15, "final-state_part_in_r²SCAN_eV": -0.5}], "in_r²SCAN": {"bader_charge_without_and_with_the_hole_e": [-1.49, -0.84], "correction_for_the_hole's_images_already_included_eV": 2.05}}], "agreement_of_the_functionals": {"shifts_whose_sign_they_agree_on": 6, "shifts_whose_sign_they_disagree_on": 0, "their_mean_span": "0.10 eV, or 8% of the shifts' mean size"}, "clean_face's_top_atoms'_binding_energies_in_r²SCAN_eV": ["O bonded to H and Si, 0.3 Å deep: 538.52", "O bonded to 2 Si, 1.3 Å deep: 538.13", "O bonded to 2 Si, 1.9 Å deep: 538.04", "O bonded to 2 Si, 2.9 Å deep: 537.98"], "structure": {"about": "In Å, with z along the outward normal. The atoms with lines are numbered, and the rest of the species and the slab's nearest atoms follow.", "cell_ang": [[12.857, 0.0, 0.0], [-2.052, 12.692, 0.0], [0.0, 0.0, 22.0]], "atoms": ["In1 0.00 0.00 0.00", "O2 -0.15 2.00 0.24", "C3 0.53 -1.60 1.31", "O4 2.01 0.04 -1.19", "O5 -1.40 -0.14 -1.44", "H 0.82 -2.45 0.69", "H -0.32 -1.87 1.92", "H 1.36 -1.30 1.94", "H 0.35 2.41 0.96", "H 2.39 -0.85 -1.17", "Si -1.57 -0.77 -2.88", "H -1.19 2.89 -0.55", "Si 2.29 0.86 -2.62", "O -1.85 3.44 -1.07", "O 0.95 1.69 -2.90", "O 2.51 -0.27 -3.75", "O -1.04 0.29 -4.02", "O -0.70 -2.14 -3.04", "O -3.09 -1.22 -3.24", "O 3.56 1.84 -2.47", "O 2.45 -3.18 -1.49", "H 3.36 -3.27 -1.15", "Si -0.25 1.70 -4.01", "O 4.65 -1.47 -2.90", "Si 3.52 -1.49 -4.05"]}, "run_times": ["the ground state of a slab in VASP, in PBEsol and then r²SCAN and then HSE06, with its answer to a field (118 atoms): 1,348 s on 16 vCPUs (AMD EPYC).", "a core hole of a slab in VASP, in PBEsol and then r²SCAN and then HSE06, 5 runs (118 atoms): 636 to 1,083 s each on 16 vCPUs (AMD EPYC, Intel Xeon)."]}